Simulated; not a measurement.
{"material": "amorphous Pr₀.₇Ta₀.₃O₁.₈ on GaN", "family": "amorphous insulators on GaN and silicon carbide", "design": {"channel": "GaN", "host": "Pr", "guest": "Ta", "share": 0.3, "nitrogen": 0}, "what": "one periodic stack of amorphous Pr₀.₇Ta₀.₃O₁.₈ and GaN(0001), with two interfaces", "formula": "Ga120Pr25Ta11H18N120O74", "method": "Quenched from the melt with the learned potential PET-MAD, and partly relaxed in r²SCAN (our DFT code) with the channel's inner planes held. The barriers use this stack's line-up, HSE06 edges for the channel, and dielectric-dependent PBE0 edges for the vibrating glass. The channel is two mirrored halves, whose backs are capped with hydrogen and face each other across a gap.", "check_against_measurements": {"summary": "Barriers for holes were compared with 18 photoemission values from three groups, mostly of simple oxides on GaN. A change of insulator within one group's values was 0.63 eV off, against 1.03 eV for predicting no change, but among the metal oxides alone it was hardly better than predicting no change. Barriers for electrons failed the same check (1.6 eV off, no better than no change), and oxynitrides, the interface's own dipole and the other properties are unchecked.", "properties": {"barrier for holes": {"bar": "missed, with an error in a change of 0.63 eV, where 0.5 was allowed and predicting no change gives 1.03", "least_change_taken_as_resolved": "0.65 eV"}}, "failed": {"barrier for electrons": "an error in a change of 1.63 eV, against a bar of 0.50 and 1.60 for predicting no change"}}, "known_limit": "Against 12 measured cases on GaN and SiC, ten of this method's conduction edges were within about 0.8 eV, as often high as low. MgO's was about 3 eV too low, and that of an oxide of Al and Ti 1.5 eV too high. So a change in the barrier for electrons between insulators was no better than predicting none. Where our DFT code holds a lanthanide's 4f shell in the core, it uses pslibrary's PAW files with an added f projector. That projector was set by agreement with VASP, so a repeat in VASP isn't wholly independent.", "caveats": ["The learned potential treated Pr as La. DFT has Pr with its 4f shell in the core, so the edges leave out any 4f levels.", "By our own rule, a cell is partly crystallised if its cations' strongest Bragg peak is over half a perfect crystal's. Glassy ones have 0.15 to 0.4 of it, and some lie between.", "The hybrid's gaps of these glasses can miss those of real films by about 2 eV either way. Silica's is 9.9 eV against a measured 8.9 (Afanas'ev and Stesmans, 2000), and MgO's barriers on GaN are 2.3 eV for holes and 0.1 for electrons, against a measured 1.2 and 2.8 (Supardan and colleagues, 2019)."], "quench_ps": 13.8, "partly_crystallised": false, "strongest_bragg_peak_of_the_cations": 0.258, "barriers_ev": {"electrons": 1.687, "holes": 0.603}, "r2scan_gap_at_one_k_point_ev": 1.995, "largest_force_left_ev_angstrom": 0.136, "structure_from_learned_potential": {"lattice_angstrom": [[9.567, 5.524, 0.0], [-9.567, 5.524, 0.0], [0.0, 0.0, 47.841]], "sites_fractional": [["Ga", 0.0021, 0.5014, 0.5793], ["Ga", 0.1662, 0.8383, 0.5846], ["Ga", 0.9968, 0.0031, 0.5868], ["Ga", 0.1699, 0.3379, 0.5885], ["Ga", 0.3389, 0.6698, 0.5884], ["Ga", 0.3318, 0.1692, 0.5858], ["Ga", 0.4996, 0.505, 0.5858], ["Ga", 0.6655, 0.8363, 0.5863], ["Ga", 0.4961, 0.9996, 0.5872], ["Ga", 0.6661, 0.3309, 0.5855], ["Ga", 0.8302, 0.6659, 0.5841], ["Ga", 0.8421, 0.1772, 0.5859], ["N", 0.1703, 0.6709, 0.5742], ["N", 0.3324, 0.0034, 0.5728], ["N", 0.1643, 0.1681, 0.5739], ["N", 0.3348, 0.5039, 0.5732], ["N", 0.4989, 0.8355, 0.5728], ["N", 0.5011, 0.3377, 0.5732], ["N", 0.6658, 0.6691, 0.5727], ["N", 0.8324, 0.0037, 0.5734], ["N", 0.6667, 0.1659, 0.5733], ["N", 0.8329, 0.4988, 0.5727], ["N", 0.9979, 0.8354, 0.5725], ["N", 0.0076, 0.3392, 0.5714], ["Ga", 0.1696, 0.6687, 0.5317], ["Ga", 0.3344, 0.0012, 0.5319], ["Ga", 0.1661, 0.167, 0.5326], ["Ga", 0.3331, 0.5004, 0.5325], ["Ga", 0.4999, 0.8336, 0.5324], ["Ga", 0.4998, 0.3341, 0.5321], ["Ga", 0.6656, 0.6671, 0.5318], ["Ga", 0.833, 0.0, 0.5324], ["Ga", 0.6664, 0.1657, 0.5324], ["Ga", 0.8318, 0.4994, 0.531], ["Ga", 0.9999, 0.8345, 0.5318], ["Ga", 0.0012, 0.3321, 0.531], ["N", 0.0, 0.5, 0.5188], ["N", 0.1667, 0.8333, 0.5188], ["N", 0.0, 0.0, 0.5188], ["N", 0.1667, 0.3333, 0.5188], ["N", 0.3333, 0.6667, 0.5188], ["N", 0.3333, 0.1667, 0.5188], ["N", 0.5, 0.5, 0.5188], ["N", 0.6667, 0.8333, 0.5188], ["N", 0.5, 0.0, 0.5188], ["N", 0.6667, 0.3333, 0.5188], ["N", 0.8333, 0.6667, 0.5188], ["N", 0.8333, 0.1667, 0.5188], ["Ga", 0.0, 0.5, 0.4779], ["Ga", 0.1667, 0.8333, 0.4779], ["Ga", 0.0, 0.0, 0.4779], ["Ga", 0.1667, 0.3333, 0.4779], ["Ga", 0.3333, 0.6667, 0.4779], ["Ga", 0.3333, 0.1667, 0.4779], ["Ga", 0.5, 0.5, 0.4779], ["Ga", 0.6667, 0.8333, 0.4779], ["Ga", 0.5, 0.0, 0.4779], ["Ga", 0.6667, 0.3333, 0.4779], ["Ga", 0.8333, 0.6667, 0.4779], ["Ga", 0.8333, 0.1667, 0.4779], ["N", 0.1667, 0.6667, 0.4645], ["N", 0.3333, 1.0, 0.4645], ["N", 0.1667, 0.1667, 0.4645], ["N", 0.3333, 0.5, 0.4645], ["N", 0.5, 0.8333, 0.4645], ["N", 0.5, 0.3333, 0.4645], ["N", 0.6667, 0.6667, 0.4645], ["N", 0.8333, 1.0, 0.4645], ["N", 0.6667, 0.1667, 0.4645], ["N", 0.8333, 0.5, 0.4645], ["N", 0.0, 0.8333, 0.4645], ["N", 1.0, 0.3333, 0.4645], ["Ga", 0.1667, 0.6667, 0.4236], ["Ga", 0.3333, 1.0, 0.4236], ["Ga", 0.1667, 0.1667, 0.4236], ["Ga", 0.3333, 0.5, 0.4236], ["Ga", 0.5, 0.8333, 0.4236], ["Ga", 0.5, 0.3333, 0.4236], ["Ga", 0.6667, 0.6667, 0.4236], ["Ga", 0.8333, 1.0, 0.4236], ["Ga", 0.6667, 0.1667, 0.4236], ["Ga", 0.8333, 0.5, 0.4236], ["Ga", 0.0, 0.8333, 0.4236], ["Ga", 1.0, 0.3333, 0.4236], ["N", 0.0, 0.5, 0.4102], ["N", 0.1667, 0.8333, 0.4102], ["N", 0.0, 0.0, 0.4102], ["N", 0.1667, 0.3333, 0.4102], ["N", 0.3333, 0.6667, 0.4102], ["N", 0.3333, 0.1667, 0.4102], ["N", 0.5, 0.5, 0.4102], ["N", 0.6667, 0.8333, 0.4102], ["N", 0.5, 0.0, 0.4102], ["N", 0.6667, 0.3333, 0.4102], ["N", 0.8333, 0.6667, 0.4102], ["N", 0.8333, 0.1667, 0.4102], ["Ga", 0.0, 0.5, 0.3693], ["Ga", 0.1667, 0.8333, 0.3693], ["Ga", 0.0, 0.0, 0.3693], ["Ga", 0.1667, 0.3333, 0.3693], ["Ga", 0.3333, 0.6667, 0.3693], ["Ga", 0.3333, 0.1667, 0.3693], ["Ga", 0.5, 0.5, 0.3693], ["Ga", 0.6667, 0.8333, 0.3693], ["Ga", 0.5, 0.0, 0.3693], ["Ga", 0.6667, 0.3333, 0.3693], ["Ga", 0.8333, 0.6667, 0.3693], ["Ga", 0.8333, 0.1667, 0.3693], ["N", 0.1667, 0.6667, 0.3559], ["N", 0.3333, 1.0, 0.3559], ["N", 0.1667, 0.1667, 0.3559], ["N", 0.3333, 0.5, 0.3559], ["N", 0.5, 0.8333, 0.3559], ["N", 0.5, 0.3333, 0.3559], ["N", 0.6667, 0.6667, 0.3559], ["N", 0.8333, 1.0, 0.3559], ["N", 0.6667, 0.1667, 0.3559], ["N", 0.8333, 0.5, 0.3559], ["N", 0.0, 0.8333, 0.3559], ["N", 1.0, 0.3333, 0.3559], ["H", 0.3333, 1.0, 0.3346], ["H", 0.1667, 0.1667, 0.3346], ["H", 0.3333, 0.5, 0.3346], ["H", 0.5, 0.8333, 0.3346], ["H", 0.6667, 0.6667, 0.3346], ["H", 0.6667, 0.1667, 0.3346], ["H", 0.8333, 0.5, 0.3346], ["H", 0.0, 0.8333, 0.3346], ["H", 1.0, 0.3333, 0.3346], ["Ga", 0.0159, 0.5047, 0.9988], ["Ga", 0.178, 0.8412, 0.9995], ["Ga", 0.9953, 0.9925, 0.0015], ["Ga", 0.1591, 0.32, 0.9997], ["Ga", 0.3349, 0.6679, 0.0092], ["Ga", 0.3287, 0.1666, 0.999], ["Ga", 0.5025, 0.4976, 0.9985], ["Ga", 0.6675, 0.8257, 0.9995], ["Ga", 0.5054, 0.9999, 0.9993], ["Ga", 0.6585, 0.3269, 0.9996], ["Ga", 0.8434, 0.6606, 0.9958], ["Ga", 0.836, 0.1746, 0.002], ["N", 0.1705, 0.6725, 0.0148], ["N", 0.3413, 0.0065, 0.0133], ["N", 0.1619, 0.1599, 0.0142], ["N", 0.3302, 0.4953, 0.0118], ["N", 0.5045, 0.8324, 0.014], ["N", 0.4948, 0.3317, 0.0134], ["N", 0.6739, 0.6613, 0.012], ["N", 0.8303, 0.999, 0.0129], ["N", 0.666, 0.1663, 0.0144], ["N", 0.8382, 0.4938, 0.0111], ["N", 0.0031, 0.8284, 0.0122], ["N", 0.0069, 0.3372, 0.0143], ["Ga", 0.1644, 0.6672, 0.0556], ["Ga", 0.3348, 0.0015, 0.0539], ["Ga", 0.1666, 0.1657, 0.0547], ["Ga", 0.3331, 0.4966, 0.0548], ["Ga", 0.5033, 0.8364, 0.0554], ["Ga", 0.4993, 0.3326, 0.054], ["Ga", 0.6685, 0.6656, 0.0533], ["Ga", 0.833, 0.0001, 0.0542], ["Ga", 0.6664, 0.1671, 0.0546], ["Ga", 0.8336, 0.4992, 0.053], ["Ga", 0.9997, 0.8316, 0.0537], ["Ga", 0.0011, 0.3344, 0.0547], ["N", 0.0, 0.5, 0.0677], ["N", 0.1667, 0.8333, 0.0677], ["N", 0.0, 0.0, 0.0677], ["N", 0.1667, 0.3333, 0.0677], ["N", 0.3333, 0.6667, 0.0677], ["N", 0.3333, 0.1667, 0.0677], ["N", 0.5, 0.5, 0.0677], ["N", 0.6667, 0.8333, 0.0677], ["N", 0.5, 0.0, 0.0677], ["N", 0.6667, 0.3333, 0.0677], ["N", 0.8333, 0.6667, 0.0677], ["N", 0.8333, 0.1667, 0.0677], ["Ga", 0.0, 0.5, 0.1086], ["Ga", 0.1667, 0.8333, 0.1086], ["Ga", 0.0, 0.0, 0.1086], ["Ga", 0.1667, 0.3333, 0.1086], ["Ga", 0.3333, 0.6667, 0.1086], ["Ga", 0.3333, 0.1667, 0.1086], ["Ga", 0.5, 0.5, 0.1086], ["Ga", 0.6667, 0.8333, 0.1086], ["Ga", 0.5, 0.0, 0.1086], ["Ga", 0.6667, 0.3333, 0.1086], ["Ga", 0.8333, 0.6667, 0.1086], ["Ga", 0.8333, 0.1667, 0.1086], ["N", 0.1667, 0.6667, 0.122], ["N", 0.3333, 1.0, 0.122], ["N", 0.1667, 0.1667, 0.122], ["N", 0.3333, 0.5, 0.122], ["N", 0.5, 0.8333, 0.122], ["N", 0.5, 0.3333, 0.122], ["N", 0.6667, 0.6667, 0.122], ["N", 0.8333, 1.0, 0.122], ["N", 0.6667, 0.1667, 0.122], ["N", 0.8333, 0.5, 0.122], ["N", 0.0, 0.8333, 0.122], ["N", 1.0, 0.3333, 0.122], ["Ga", 0.1667, 0.6667, 0.1629], ["Ga", 0.3333, 1.0, 0.1629], ["Ga", 0.1667, 0.1667, 0.1629], ["Ga", 0.3333, 0.5, 0.1629], ["Ga", 0.5, 0.8333, 0.1629], ["Ga", 0.5, 0.3333, 0.1629], ["Ga", 0.6667, 0.6667, 0.1629], ["Ga", 0.8333, 1.0, 0.1629], ["Ga", 0.6667, 0.1667, 0.1629], ["Ga", 0.8333, 0.5, 0.1629], ["Ga", 0.0, 0.8333, 0.1629], ["Ga", 1.0, 0.3333, 0.1629], ["N", 0.0, 0.5, 0.1762], ["N", 0.1667, 0.8333, 0.1762], ["N", 0.0, 0.0, 0.1762], ["N", 0.1667, 0.3333, 0.1762], ["N", 0.3333, 0.6667, 0.1762], ["N", 0.3333, 0.1667, 0.1762], ["N", 0.5, 0.5, 0.1762], ["N", 0.6667, 0.8333, 0.1762], ["N", 0.5, 0.0, 0.1762], ["N", 0.6667, 0.3333, 0.1762], ["N", 0.8333, 0.6667, 0.1762], ["N", 0.8333, 0.1667, 0.1762], ["Ga", 0.0, 0.5, 0.2171], ["Ga", 0.1667, 0.8333, 0.2171], ["Ga", 0.0, 0.0, 0.2171], ["Ga", 0.1667, 0.3333, 0.2171], ["Ga", 0.3333, 0.6667, 0.2171], ["Ga", 0.3333, 0.1667, 0.2171], ["Ga", 0.5, 0.5, 0.2171], ["Ga", 0.6667, 0.8333, 0.2171], ["Ga", 0.5, 0.0, 0.2171], ["Ga", 0.6667, 0.3333, 0.2171], ["Ga", 0.8333, 0.6667, 0.2171], ["Ga", 0.8333, 0.1667, 0.2171], ["N", 0.1667, 0.6667, 0.2305], ["N", 0.3333, 1.0, 0.2305], ["N", 0.1667, 0.1667, 0.2305], ["N", 0.3333, 0.5, 0.2305], ["N", 0.5, 0.8333, 0.2305], ["N", 0.5, 0.3333, 0.2305], ["N", 0.6667, 0.6667, 0.2305], ["N", 0.8333, 1.0, 0.2305], ["N", 0.6667, 0.1667, 0.2305], ["N", 0.8333, 0.5, 0.2305], ["N", 0.0, 0.8333, 0.2305], ["N", 1.0, 0.3333, 0.2305], ["H", 0.3333, 1.0, 0.2519], ["H", 0.1667, 0.1667, 0.2519], ["H", 0.3333, 0.5, 0.2519], ["H", 0.5, 0.8333, 0.2519], ["H", 0.6667, 0.6667, 0.2519], ["H", 0.6667, 0.1667, 0.2519], ["H", 0.8333, 0.5, 0.2519], ["H", 0.0, 0.8333, 0.2519], ["H", 1.0, 0.3333, 0.2519], ["O", 0.3948, 0.9724, 0.6965], ["O", 0.2704, 0.6026, 0.7938], ["Pr", 0.1301, 0.4052, 0.6651], ["O", 0.4685, 0.6012, 0.9062], ["Ta", 0.5626, 0.9822, 0.7119], ["O", 0.6838, 0.1868, 0.9137], ["O", 0.9498, 0.4415, 0.8941], ["O", 0.6955, 0.4248, 0.7765], ["O", 0.4636, 0.4119, 0.727], ["O", 0.2165, 0.3982, 0.7533], ["Ta", 0.2724, 0.2967, 0.7316], ["Pr", 0.1656, 0.5949, 0.7493], ["O", 0.8414, 0.5969, 0.7328], ["O", 0.6066, 0.9149, 0.7993], ["Pr", 0.2693, 0.0181, 0.8676], ["O", 0.181, 0.2659, 0.6983], ["O", 0.2201, 0.6189, 0.9072], ["Ta", 0.506, 0.3401, 0.6411], ["O", 0.1816, 0.3585, 0.6255], ["Pr", 0.1357, 0.6813, 0.8198], ["O", 0.2263, 0.8586, 0.9625], ["O", 0.4576, 0.234, 0.8835], ["Pr", 0.2954, 0.9458, 0.7447], ["O", 0.4341, 0.0494, 0.7899], ["O", 0.4116, 0.7866, 0.7322], ["O", 0.3511, 0.1949, 0.6244], ["Pr", 0.4456, 0.11, 0.935], ["O", 0.7587, 0.1916, 0.7949], ["O", 0.9823, 0.4579, 0.7879], ["Pr", 0.292, 0.5148, 0.9421], ["O", 0.8796, 0.6771, 0.8014], ["Pr", 0.536, 0.6687, 0.7183], ["Ta", 0.7964, 0.3764, 0.8016], ["O", 0.0773, 0.8103, 0.8489], ["Pr", 0.6572, 0.3405, 0.7141], ["O", 0.3701, 0.4159, 0.8159], ["O", 0.4845, 0.5038, 0.9604], ["O", 0.9712, 0.1137, 0.9139], ["Pr", 0.7337, 0.0188, 0.9384], ["O", 0.6511, 0.3282, 0.6244], ["Ta", 0.1162, 0.4493, 0.8808], ["O", 0.2622, 0.1452, 0.7527], ["Pr", 0.3058, 0.8236, 0.6586], ["O", 0.1495, 0.2911, 0.9601], ["O", 0.5088, 0.5098, 0.6269], ["Pr", 0.6945, 0.0616, 0.6464], ["O", 0.6511, 0.8259, 0.6248], ["O", 0.6912, 0.5237, 0.8881], ["O", 0.0084, 0.1329, 0.7884], ["Pr", 0.8401, 0.3898, 0.9417], ["O", 0.8526, 0.2183, 0.9648], ["O", 0.6198, 0.6392, 0.766], ["O", 0.8897, 0.8566, 0.762], ["Ta", 0.5539, 0.0363, 0.8172], ["Pr", 0.4461, 0.442, 0.8728], ["Pr", 0.0511, 0.9522, 0.8029], ["O", 0.6264, 0.3139, 0.9615], ["O", 0.0746, 0.5358, 0.9611], ["Pr", 0.82, 0.6818, 0.8512], ["O", 0.2884, 0.1552, 0.9608], ["O", 0.9924, 0.7918, 0.677], ["O", 0.0246, 0.3014, 0.8532], ["Ta", 0.9798, 0.8172, 0.6397], ["O", 0.3567, 0.6759, 0.6267], ["O", 0.5707, 0.1, 0.7403], ["Pr", 0.7957, 0.0266, 0.7678], ["O", 0.67, 0.0833, 0.8511], ["Ta", 0.8012, 0.6628, 0.7656], ["O", 0.8736, 0.2161, 0.6226], ["Pr", 0.6701, 0.6449, 0.9326], ["O", 0.9813, 0.9816, 0.9621], ["O", 0.2092, 0.3694, 0.8995], ["O", 0.343, 0.9073, 0.9015], ["Ta", 0.5185, 0.6827, 0.6514], ["Pr", 0.6947, 0.3011, 0.8732], ["O", 0.6818, 0.8913, 0.8955], ["O", 0.1475, 0.8412, 0.6238], ["O", 0.5349, 0.8467, 0.6736], ["Pr", 0.117, 0.7445, 0.9277], ["O", 0.6594, 0.8071, 0.9614], ["Pr", 0.1381, 0.3515, 0.8075], ["O", 0.8902, 0.9145, 0.8378], ["O", 0.6015, 0.25, 0.8241], ["O", 0.1673, 0.0241, 0.9128], ["O", 0.976, 0.9732, 0.6258], ["O", 0.6913, 0.9213, 0.725], ["Ta", 0.1083, 0.1172, 0.9385], ["O", 0.7978, 0.4815, 0.6822], ["O", 0.0073, 0.465, 0.7122], ["O", 0.8534, 0.4721, 0.8363], ["Pr", 0.4315, 0.2609, 0.7958], ["O", 0.8635, 0.6435, 0.9568], ["O", 0.5891, 0.642, 0.8458], ["Ta", 0.9816, 0.6048, 0.695], ["O", 0.3967, 0.8976, 0.8381], ["O", 0.4986, 0.3006, 0.6776], ["Pr", 0.8583, 0.055, 0.8672], ["O", 0.5326, 0.9986, 0.9617], ["O", 0.4811, 0.9896, 0.6252], ["Pr", 0.4913, 0.6601, 0.8055], ["O", 0.1569, 0.7907, 0.7783], ["O", 0.2485, 0.1204, 0.8252], ["O", 0.2389, 0.5729, 0.8528], ["O", 0.3635, 0.5747, 0.6775], ["O", 0.0887, 0.607, 0.6635], ["O", 0.1321, 0.7441, 0.7183], ["Pr", 0.4472, 0.7906, 0.8824], ["O", 0.8373, 0.6614, 0.6227], ["O", 0.6389, 0.6684, 0.6759], ["O", 0.6899, 0.1434, 0.6904]]}, "structure_after_r2scan": {"lattice_angstrom": [[9.567, 5.524, 0.0], [-9.567, 5.524, 0.0], [0.0, 0.0, 47.841]], "sites_fractional": [["Ga", 0.002, 0.4996, 0.5803], ["Ga", 0.1668, 0.8368, 0.5849], ["Ga", 0.9971, 0.0022, 0.5876], ["Ga", 0.1696, 0.3367, 0.5895], ["Ga", 0.3391, 0.6682, 0.5896], ["Ga", 0.3316, 0.1678, 0.5861], ["Ga", 0.4995, 0.5031, 0.5869], ["Ga", 0.665, 0.8336, 0.5873], ["Ga", 0.4973, 0.9991, 0.5878], ["Ga", 0.6666, 0.3299, 0.5854], ["Ga", 0.8307, 0.6644, 0.5847], ["Ga", 0.8413, 0.1759, 0.5868], ["N", 0.1704, 0.6692, 0.5743], ["N", 0.3332, 0.0021, 0.573], ["N", 0.1642, 0.167, 0.5741], ["N", 0.3352, 0.5028, 0.5737], ["N", 0.4993, 0.834, 0.5733], ["N", 0.5008, 0.3367, 0.5731], ["N", 0.6659, 0.6673, 0.5732], ["N", 0.8322, 0.0016, 0.5739], ["N", 0.6667, 0.1649, 0.5732], ["N", 0.8336, 0.4983, 0.5725], ["N", 0.9984, 0.8344, 0.5727], ["N", 0.0069, 0.3373, 0.5718], ["Ga", 0.1696, 0.6684, 0.5321], ["Ga", 0.3345, 0.0012, 0.5322], ["Ga", 0.1659, 0.1668, 0.533], ["Ga", 0.3333, 0.5003, 0.5331], ["Ga", 0.4999, 0.8334, 0.5329], ["Ga", 0.4997, 0.3343, 0.5323], ["Ga", 0.6655, 0.6669, 0.5323], ["Ga", 0.8329, 0.9997, 0.5329], ["Ga", 0.6664, 0.1654, 0.5326], ["Ga", 0.8321, 0.4995, 0.5313], ["Ga", 0.9999, 0.8345, 0.5321], ["Ga", 0.0012, 0.332, 0.5314], ["N", 0.0, 0.5, 0.5188], ["N", 0.1667, 0.8333, 0.5188], ["N", 0.0, 0.0, 0.5188], ["N", 0.1667, 0.3333, 0.5188], ["N", 0.3333, 0.6667, 0.5188], ["N", 0.3333, 0.1667, 0.5188], ["N", 0.5, 0.5, 0.5188], ["N", 0.6667, 0.8333, 0.5188], ["N", 0.5, 0.0, 0.5188], ["N", 0.6667, 0.3333, 0.5188], ["N", 0.8333, 0.6667, 0.5188], ["N", 0.8333, 0.1667, 0.5188], ["Ga", 0.0, 0.5, 0.4779], ["Ga", 0.1667, 0.8333, 0.4779], ["Ga", 0.0, 0.0, 0.4779], ["Ga", 0.1667, 0.3333, 0.4779], ["Ga", 0.3333, 0.6667, 0.4779], ["Ga", 0.3333, 0.1667, 0.4779], ["Ga", 0.5, 0.5, 0.4779], ["Ga", 0.6667, 0.8333, 0.4779], ["Ga", 0.5, 0.0, 0.4779], ["Ga", 0.6667, 0.3333, 0.4779], ["Ga", 0.8333, 0.6667, 0.4779], ["Ga", 0.8333, 0.1667, 0.4779], ["N", 0.1667, 0.6667, 0.4645], ["N", 0.3333, 1.0, 0.4645], ["N", 0.1667, 0.1667, 0.4645], ["N", 0.3333, 0.5, 0.4645], ["N", 0.5, 0.8333, 0.4645], ["N", 0.5, 0.3333, 0.4645], ["N", 0.6667, 0.6667, 0.4645], ["N", 0.8333, 1.0, 0.4645], ["N", 0.6667, 0.1667, 0.4645], ["N", 0.8333, 0.5, 0.4645], ["N", 0.0, 0.8333, 0.4645], ["N", 1.0, 0.3333, 0.4645], ["Ga", 0.1667, 0.6667, 0.4236], ["Ga", 0.3333, 1.0, 0.4236], ["Ga", 0.1667, 0.1667, 0.4236], ["Ga", 0.3333, 0.5, 0.4236], ["Ga", 0.5, 0.8333, 0.4236], ["Ga", 0.5, 0.3333, 0.4236], ["Ga", 0.6667, 0.6667, 0.4236], ["Ga", 0.8333, 1.0, 0.4236], ["Ga", 0.6667, 0.1667, 0.4236], ["Ga", 0.8333, 0.5, 0.4236], ["Ga", 0.0, 0.8333, 0.4236], ["Ga", 1.0, 0.3333, 0.4236], ["N", 0.0, 0.5, 0.4102], ["N", 0.1667, 0.8333, 0.4102], ["N", 0.0, 0.0, 0.4102], ["N", 0.1667, 0.3333, 0.4102], ["N", 0.3333, 0.6667, 0.4102], ["N", 0.3333, 0.1667, 0.4102], ["N", 0.5, 0.5, 0.4102], ["N", 0.6667, 0.8333, 0.4102], ["N", 0.5, 0.0, 0.4102], ["N", 0.6667, 0.3333, 0.4102], ["N", 0.8333, 0.6667, 0.4102], ["N", 0.8333, 0.1667, 0.4102], ["Ga", 0.0, 0.5, 0.3693], ["Ga", 0.1667, 0.8333, 0.3693], ["Ga", 0.0, 0.0, 0.3693], ["Ga", 0.1667, 0.3333, 0.3693], ["Ga", 0.3333, 0.6667, 0.3693], ["Ga", 0.3333, 0.1667, 0.3693], ["Ga", 0.5, 0.5, 0.3693], ["Ga", 0.6667, 0.8333, 0.3693], ["Ga", 0.5, 0.0, 0.3693], ["Ga", 0.6667, 0.3333, 0.3693], ["Ga", 0.8333, 0.6667, 0.3693], ["Ga", 0.8333, 0.1667, 0.3693], ["N", 0.1667, 0.6667, 0.3559], ["N", 0.3333, 1.0, 0.3559], ["N", 0.1667, 0.1667, 0.3559], ["N", 0.3333, 0.5, 0.3559], ["N", 0.5, 0.8333, 0.3559], ["N", 0.5, 0.3333, 0.3559], ["N", 0.6667, 0.6667, 0.3559], ["N", 0.8333, 1.0, 0.3559], ["N", 0.6667, 0.1667, 0.3559], ["N", 0.8333, 0.5, 0.3559], ["N", 0.0, 0.8333, 0.3559], ["N", 1.0, 0.3333, 0.3559], ["H", 0.3333, 1.0, 0.3346], ["H", 0.1667, 0.1667, 0.3346], ["H", 0.3333, 0.5, 0.3346], ["H", 0.5, 0.8333, 0.3346], ["H", 0.6667, 0.6667, 0.3346], ["H", 0.6667, 0.1667, 0.3346], ["H", 0.8333, 0.5, 0.3346], ["H", 0.0, 0.8333, 0.3346], ["H", 1.0, 0.3333, 0.3346], ["Ga", 0.0125, 0.5048, 0.9981], ["Ga", 0.1751, 0.8415, 0.9982], ["Ga", 0.9945, 0.9939, 0.0012], ["Ga", 0.1566, 0.3196, 0.9999], ["Ga", 0.3335, 0.6687, 0.0087], ["Ga", 0.3272, 0.1683, 0.9983], ["Ga", 0.5012, 0.5007, 0.9981], ["Ga", 0.6682, 0.8287, 0.9998], ["Ga", 0.5027, 0.9997, 0.9995], ["Ga", 0.653, 0.3246, 0.9999], ["Ga", 0.8378, 0.6598, 0.9948], ["Ga", 0.8343, 0.1765, 0.0017], ["N", 0.1686, 0.6732, 0.0142], ["N", 0.3382, 0.0067, 0.0129], ["N", 0.1608, 0.1602, 0.0143], ["N", 0.3276, 0.4955, 0.0121], ["N", 0.5032, 0.8323, 0.0143], ["N", 0.4916, 0.3337, 0.0135], ["N", 0.6723, 0.6628, 0.0122], ["N", 0.8312, 0.0022, 0.0132], ["N", 0.6635, 0.1657, 0.0148], ["N", 0.8349, 0.4936, 0.0107], ["N", 0.9999, 0.8277, 0.0117], ["N", 0.0055, 0.3389, 0.0144], ["Ga", 0.1641, 0.6675, 0.055], ["Ga", 0.3343, 0.0016, 0.0534], ["Ga", 0.1665, 0.1655, 0.0545], ["Ga", 0.3328, 0.4968, 0.0544], ["Ga", 0.5031, 0.8361, 0.0552], ["Ga", 0.4985, 0.3328, 0.0538], ["Ga", 0.6685, 0.6656, 0.0531], ["Ga", 0.8332, 0.0007, 0.054], ["Ga", 0.666, 0.1669, 0.0545], ["Ga", 0.8333, 0.4993, 0.0525], ["Ga", 0.9992, 0.8312, 0.0531], ["Ga", 0.0009, 0.3346, 0.0544], ["N", 0.0, 0.5, 0.0677], ["N", 0.1667, 0.8333, 0.0677], ["N", 0.0, 0.0, 0.0677], ["N", 0.1667, 0.3333, 0.0677], ["N", 0.3333, 0.6667, 0.0677], ["N", 0.3333, 0.1667, 0.0677], ["N", 0.5, 0.5, 0.0677], ["N", 0.6667, 0.8333, 0.0677], ["N", 0.5, 0.0, 0.0677], ["N", 0.6667, 0.3333, 0.0677], ["N", 0.8333, 0.6667, 0.0677], ["N", 0.8333, 0.1667, 0.0677], ["Ga", 0.0, 0.5, 0.1086], ["Ga", 0.1667, 0.8333, 0.1086], ["Ga", 0.0, 0.0, 0.1086], ["Ga", 0.1667, 0.3333, 0.1086], ["Ga", 0.3333, 0.6667, 0.1086], ["Ga", 0.3333, 0.1667, 0.1086], ["Ga", 0.5, 0.5, 0.1086], ["Ga", 0.6667, 0.8333, 0.1086], ["Ga", 0.5, 0.0, 0.1086], ["Ga", 0.6667, 0.3333, 0.1086], ["Ga", 0.8333, 0.6667, 0.1086], ["Ga", 0.8333, 0.1667, 0.1086], ["N", 0.1667, 0.6667, 0.122], ["N", 0.3333, 1.0, 0.122], ["N", 0.1667, 0.1667, 0.122], ["N", 0.3333, 0.5, 0.122], ["N", 0.5, 0.8333, 0.122], ["N", 0.5, 0.3333, 0.122], ["N", 0.6667, 0.6667, 0.122], ["N", 0.8333, 1.0, 0.122], ["N", 0.6667, 0.1667, 0.122], ["N", 0.8333, 0.5, 0.122], ["N", 0.0, 0.8333, 0.122], ["N", 1.0, 0.3333, 0.122], ["Ga", 0.1667, 0.6667, 0.1629], ["Ga", 0.3333, 1.0, 0.1629], ["Ga", 0.1667, 0.1667, 0.1629], ["Ga", 0.3333, 0.5, 0.1629], ["Ga", 0.5, 0.8333, 0.1629], ["Ga", 0.5, 0.3333, 0.1629], ["Ga", 0.6667, 0.6667, 0.1629], ["Ga", 0.8333, 1.0, 0.1629], ["Ga", 0.6667, 0.1667, 0.1629], ["Ga", 0.8333, 0.5, 0.1629], ["Ga", 0.0, 0.8333, 0.1629], ["Ga", 1.0, 0.3333, 0.1629], ["N", 0.0, 0.5, 0.1762], ["N", 0.1667, 0.8333, 0.1762], ["N", 0.0, 0.0, 0.1762], ["N", 0.1667, 0.3333, 0.1762], ["N", 0.3333, 0.6667, 0.1762], ["N", 0.3333, 0.1667, 0.1762], ["N", 0.5, 0.5, 0.1762], ["N", 0.6667, 0.8333, 0.1762], ["N", 0.5, 0.0, 0.1762], ["N", 0.6667, 0.3333, 0.1762], ["N", 0.8333, 0.6667, 0.1762], ["N", 0.8333, 0.1667, 0.1762], ["Ga", 0.0, 0.5, 0.2171], ["Ga", 0.1667, 0.8333, 0.2171], ["Ga", 0.0, 0.0, 0.2171], ["Ga", 0.1667, 0.3333, 0.2171], ["Ga", 0.3333, 0.6667, 0.2171], ["Ga", 0.3333, 0.1667, 0.2171], ["Ga", 0.5, 0.5, 0.2171], ["Ga", 0.6667, 0.8333, 0.2171], ["Ga", 0.5, 0.0, 0.2171], ["Ga", 0.6667, 0.3333, 0.2171], ["Ga", 0.8333, 0.6667, 0.2171], ["Ga", 0.8333, 0.1667, 0.2171], ["N", 0.1667, 0.6667, 0.2305], ["N", 0.3333, 1.0, 0.2305], ["N", 0.1667, 0.1667, 0.2305], ["N", 0.3333, 0.5, 0.2305], ["N", 0.5, 0.8333, 0.2305], ["N", 0.5, 0.3333, 0.2305], ["N", 0.6667, 0.6667, 0.2305], ["N", 0.8333, 1.0, 0.2305], ["N", 0.6667, 0.1667, 0.2305], ["N", 0.8333, 0.5, 0.2305], ["N", 0.0, 0.8333, 0.2305], ["N", 1.0, 0.3333, 0.2305], ["H", 0.3333, 1.0, 0.2519], ["H", 0.1667, 0.1667, 0.2519], ["H", 0.3333, 0.5, 0.2519], ["H", 0.5, 0.8333, 0.2519], ["H", 0.6667, 0.6667, 0.2519], ["H", 0.6667, 0.1667, 0.2519], ["H", 0.8333, 0.5, 0.2519], ["H", 0.0, 0.8333, 0.2519], ["H", 1.0, 0.3333, 0.2519], ["O", 0.3898, 0.9608, 0.6997], ["O", 0.2491, 0.5772, 0.7969], ["Pr", 0.1326, 0.3995, 0.6677], ["O", 0.4509, 0.5917, 0.9061], ["Ta", 0.561, 0.969, 0.7123], ["O", 0.6664, 0.1804, 0.9152], ["O", 0.9304, 0.421, 0.896], ["O", 0.6805, 0.4063, 0.7797], ["O", 0.4807, 0.4003, 0.7225], ["O", 0.275, 0.4396, 0.7473], ["Ta", 0.2911, 0.2984, 0.7299], ["Pr", 0.1596, 0.5866, 0.7525], ["O", 0.8292, 0.5759, 0.7358], ["O", 0.595, 0.8922, 0.8012], ["Pr", 0.2496, 0.9951, 0.8683], ["O", 0.1806, 0.2553, 0.6988], ["O", 0.2061, 0.6052, 0.9064], ["Ta", 0.5076, 0.3336, 0.6412], ["O", 0.1798, 0.3536, 0.6262], ["Pr", 0.1209, 0.6676, 0.8227], ["O", 0.2175, 0.8596, 0.9612], ["O", 0.4378, 0.2194, 0.8837], ["Pr", 0.2998, 0.9371, 0.7477], ["O", 0.4319, 0.0338, 0.7899], ["O", 0.3983, 0.7725, 0.7356], ["O", 0.3522, 0.1889, 0.6245], ["Pr", 0.4278, 0.0951, 0.9348], ["O", 0.7457, 0.169, 0.7992], ["O", 0.9682, 0.4389, 0.791], ["Pr", 0.2794, 0.5069, 0.9418], ["O", 0.8698, 0.6696, 0.8034], ["Pr", 0.5158, 0.6482, 0.7212], ["Ta", 0.7804, 0.3546, 0.8042], ["O", 0.0573, 0.7629, 0.8615], ["Pr", 0.6613, 0.3334, 0.7141], ["O", 0.3531, 0.3923, 0.8207], ["O", 0.4826, 0.5193, 0.9608], ["O", 0.956, 0.1034, 0.9142], ["Pr", 0.725, 0.024, 0.9384], ["O", 0.6551, 0.3308, 0.6238], ["Ta", 0.0969, 0.4297, 0.8828], ["O", 0.2775, 0.1518, 0.7538], ["Pr", 0.3085, 0.8257, 0.659], ["O", 0.1409, 0.2876, 0.9609], ["O", 0.5089, 0.5061, 0.6277], ["Pr", 0.6936, 0.0456, 0.6469], ["O", 0.6521, 0.8207, 0.6259], ["O", 0.6763, 0.5102, 0.8891], ["O", 0.9967, 0.1256, 0.7878], ["Pr", 0.8223, 0.3915, 0.9419], ["O", 0.8458, 0.2236, 0.965], ["O", 0.5956, 0.6067, 0.7677], ["O", 0.8566, 0.8346, 0.7635], ["Ta", 0.5396, 0.0134, 0.8189], ["Pr", 0.4338, 0.4308, 0.8733], ["Pr", 0.0288, 0.9396, 0.8015], ["O", 0.6092, 0.3014, 0.9628], ["O", 0.0643, 0.5348, 0.9603], ["Pr", 0.8099, 0.6661, 0.8526], ["O", 0.2847, 0.1585, 0.9604], ["O", 0.0023, 0.7896, 0.677], ["O", 0.003, 0.2748, 0.8558], ["Ta", 0.9827, 0.814, 0.6401], ["O", 0.3565, 0.6754, 0.6277], ["O", 0.5919, 0.088, 0.7423], ["Pr", 0.7747, 0.0148, 0.7681], ["O", 0.6417, 0.0494, 0.8547], ["Ta", 0.7822, 0.6415, 0.7677], ["O", 0.8693, 0.2122, 0.6234], ["Pr", 0.6614, 0.6604, 0.9303], ["O", 0.9823, 0.9855, 0.9623], ["O", 0.1949, 0.353, 0.9018], ["O", 0.3375, 0.8968, 0.9021], ["Ta", 0.5169, 0.6739, 0.6531], ["Pr", 0.6732, 0.2862, 0.8743], ["O", 0.6723, 0.8665, 0.8994], ["O", 0.1495, 0.8355, 0.624], ["O", 0.5251, 0.8362, 0.6745], ["Pr", 0.1104, 0.7375, 0.925], ["O", 0.67, 0.8208, 0.9622], ["Pr", 0.1195, 0.3373, 0.8124], ["O", 0.9013, 0.9056, 0.842], ["O", 0.585, 0.2249, 0.8265], ["O", 0.1595, 0.018, 0.913], ["O", 0.9802, 0.9717, 0.6264], ["O", 0.6768, 0.8949, 0.7254], ["Ta", 0.1025, 0.1176, 0.9376], ["O", 0.804, 0.4852, 0.683], ["O", 0.0047, 0.4546, 0.7141], ["O", 0.8336, 0.4554, 0.8383], ["Pr", 0.4168, 0.2406, 0.7984], ["O", 0.8451, 0.6349, 0.9557], ["O", 0.575, 0.6402, 0.8473], ["Ta", 0.9868, 0.5999, 0.697], ["O", 0.3737, 0.872, 0.8382], ["O", 0.5036, 0.2796, 0.6766], ["Pr", 0.8394, 0.0334, 0.8687], ["O", 0.5221, 0.989, 0.9623], ["O", 0.4866, 0.991, 0.6258], ["Pr", 0.4738, 0.6362, 0.8058], ["O", 0.1503, 0.7826, 0.7809], ["O", 0.233, 0.0834, 0.8244], ["O", 0.2108, 0.5437, 0.8532], ["O", 0.3628, 0.5589, 0.6782], ["O", 0.1028, 0.6053, 0.6667], ["O", 0.1195, 0.7357, 0.7225], ["Pr", 0.4385, 0.7771, 0.8818], ["O", 0.841, 0.6576, 0.6231], ["O", 0.6376, 0.6664, 0.6778], ["O", 0.6871, 0.1281, 0.6904]]}, "definitions": "The barrier for holes is the channel's valence edge less the insulator's, and that for electrons is the insulator's conduction edge less the channel's. By our own rule, the glass's valence edge passes over one filled level for every 20 anions, which in oxides usually puts it 0.2 to 0.7 eV under the highest, and with nitrogen can put it further. Its conduction edge passes over up to as many empty levels that are spread over fewer than ten atoms.", "run_times": ["r²SCAN and HSE06 on the channel's crystal in our DFT code (4 atoms): 11 s on 16 vCPUs (Intel Xeon).", "melt, quench and vibrations of the glass with PET-MAD, 6 runs (95 atoms): 2,023 to 2,176 s each on 4 vCPUs (AMD EPYC).", "r²SCAN relaxation of the glass in our DFT code, 6 runs (95 atoms): 211 to 457 s each on 16 vCPUs (Intel Xeon).", "levels of the glass in our DFT code, once with HSE06 and twice with dielectric-dependent PBE0, 6 runs (95 atoms): 240 to 368 s each on 16 vCPUs (AMD EPYC, Intel Xeon).", "melt and quench of the insulator on the channel with PET-MAD, 10 runs (278 atoms): 973 to 2,701 s each on 16 vCPUs (AMD EPYC).", "r²SCAN relaxation of the stack in our DFT code, 10 runs (368 atoms): 512 to 1,136 s each on 16 vCPUs (Intel Xeon)."]}